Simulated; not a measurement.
{"formula": "HoVO4", "space_group": "I4_1/amd", "property": "the elastic constants, and the bulk, shear and Young's moduli", "method": {"name": "small strains, starting from the crystal as relaxed in RPBE", "program": "our DFT code", "run_in": "RPBE", "as_run": ["Our DFT code strained the relaxed crystal, in RPBE."], "in_general": "The cell is strained slightly along each independent direction, its atoms are relaxed, and the elastic constants are read from the stresses, in the ground state's own method and magnetic order. The moduli are Hill's means for a dense polycrystal at 0 K. They say how a perfect crystal gives at first, and nothing of when it yields or breaks. Our DFT code, VASP or ABINIT gives the forces and stresses, and our own scripts fit the constants to them. Outside our DFT code they also relax the atoms, and they correct VASP's stress for its cutoff.", "caveats": ["Our PAW files hold the 4f electrons of Ho in the core, as those of a trivalent ion, so its 4f moments and levels are left out unless a method treats that shell by name."]}, "notes": ["Our DFT code strained the relaxed crystal, in RPBE."], "structure": {"origin_choice": 2, "cell": {"a": 7.242, "c": 6.338}, "sites": [["Ho", "4a", 0, 0.75, 0.125], ["V", "4b", 0, 0.25, 0.375], ["O", "16h", 0, 0.0664, 0.2009]], "relaxed_in": "RPBE", "starting_structure": "a measured one from the Crystallography Open Database"}, "values": {"bulk_modulus_in_GPa": 117, "shear_modulus_in_GPa": 48, "Young's_modulus_in_GPa": 127}, "notes_on_the_results": {"notes": ["Elastic constants in GPa (atoms relaxed under strains of about 1%, x along a and y in the plane of a and b): C₁₁ = 205, C₁₂ = 39.7, C₁₃ = 77.8, C₃₃ = 278, C₄₄ = 43.1, C₆₆ = 20.4.", "A polycrystal, by Hill's mean: bulk modulus 117 GPa, shear modulus 47.9 GPa, Young's modulus 127 GPa, Poisson's ratio 0.32."]}, "run_times": {"this_calculation": ["Our DFT code, RPBE relaxation in a fixed cell for the elastic constants, 2 runs (12 atoms, 5×5×5 k-mesh): 14 s (6 steps) and 21 s (7 steps) on 16 vCPUs.", "Our DFT code, RPBE relaxation in a fixed cell for the elastic constants, 2 runs (12 atoms, 5×5×5 k-mesh): 10 s (3 steps) and 12 s (4 steps) on 4 vCPUs (AMD EPYC).", "Together these used 11 vCPU-minutes."]}}